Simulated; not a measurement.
{"formula": "C30H22Cl2N2O4Pt", "space_group": "P-1", "property": "orbital make-up of the electronic states", "method": {"name": "r²SCAN+rVV10, with Löwdin's projections of the states", "program": "our DFT code", "known_error": "In our tests on 61 crystals, our DFT code and VASP agreed within 0.05 eV on a centre and 1 point on a share nine times in ten, but another choice of orbitals often changes a share by 10 to 60% of itself, and typically moves a centre by 0.1 eV, or by 0.3 for an early metal's d and 0.7 for a metal's p."}, "notes": ["Our DFT code projects the states on free atoms' orbitals, made orthogonal by Löwdin's method, and our own script averages over energy, so counts and shares are approximate.", "A shell's centre is the mean energy of the middle 80% of its filled states, over all its element's atoms, and its marks are the means around their 10% and 90% points. Its count includes its share of the bonds, so a formally empty shell has one too.", "Energies are from the valence-band top, and states are counted down to −12 eV. A shell may have gaps between its marks, so its centre is a mean and needn't be a level. Weight in a distant band can pull a mark far out, and the centre too.", "The shares of the highest filled and the lowest empty state are means over any states that are degenerate with them. Those within 0.3 eV can differ, since a flatter band nearby can outweigh that state.", "The rest of the states lies in shells that aren't named, such as most elements' outer s, or in no orbital, as between the atoms. Most metals' empty p shells aren't projected on, so their neighbours' counts and shares take in part of that weight.", "These states are calculated without spin–orbit coupling, which would split Pt 5d.", "The remaining notes are on the crystal's structure and ground state.", "In a crystal of molecules, the gap in r²SCAN+rVV10 was typically 35 to 45% narrower than by G₀W₀ in our tests.", "With spin–orbit coupling a gap in r²SCAN+rVV10 is usually too narrow, so it needn't be nearer the real one than the gap without."], "caution": "Some of these results are doubtful; see the notes after them.", "structure": {"cell": {"a": 6.895, "b": 9.32, "c": 10.461, "alpha": 91.76, "beta": 92.65, "gamma": 77.67}, "sites": [["N", "2i", 0.1869, 0.1395, 0.9641], ["H", "2i", 0.0341, 0.5785, 0.7466], ["H", "2i", 0.1282, 0.2342, 1.0129], ["H", "2i", 0.1421, 0.9398, 0.5367], ["H", "2i", 0.1961, 0.7898, 0.1378], ["H", "2i", 0.247, 0.0344, 0.3351], ["H", "2i", 0.2905, 0.2567, 0.2167], ["H", "2i", 0.3164, 0.0908, 1.0132], ["H", "2i", 0.3382, 0.4091, 0.4619], ["H", "2i", 0.3457, 0.719, 0.635], ["H", "2i", 0.4316, 0.6435, 0.8583], ["H", "2i", 0.4799, 0.3763, 0.8974], ["Pt", "1a", 0, 0, 0], ["C", "2i", 0.059, 0.6164, 0.1974], ["C", "2i", 0.0869, 0.4659, 0.22], ["C", "2i", 0.1301, 0.2869, 0.7706], ["C", "2i", 0.2159, 0.6728, 0.154], ["C", "2i", 0.2375, 0.1714, 0.8382], ["C", "2i", 0.269, 0.3731, 0.199], ["C", "2i", 0.2776, 0.8853, 0.4919], ["C", "2i", 0.3368, 0.9394, 0.3823], ["C", "2i", 0.3712, 0.255, 0.6134], ["C", "2i", 0.3983, 0.5793, 0.135], ["C", "2i", 0.3936, 0.7595, 0.5485], ["C", "2i", 0.4258, 0.4297, 0.157], ["C", "2i", 0.4305, 0.3118, 0.5039], ["C", "2i", 0.4201, 0.0826, 0.7913], ["C", "2i", 0.4844, 0.1305, 0.6722], ["O", "2i", 0.1956, 0.3278, 0.6605], ["O", "2i", 0.4826, 0.0225, 0.148], ["Cl", "2i", 0.0843, 0.8613, 0.8169]], "relaxed_in": "r²SCAN+rVV10", "starting_structure": "a measured one from the Crystallography Open Database"}, "values": {"filled_shells": {"N 2p": {"electrons_per_atom": 3.9, "centre_eV": -7.12, "lower_mark_eV": -9.7, "upper_mark_eV": -3.5}, "H 1s": {"electrons_per_atom": 0.6, "centre_eV": -6.36, "lower_mark_eV": -10.1, "upper_mark_eV": -3.6}, "Pt 5d": {"electrons_per_atom": 8.6, "centre_eV": -1.51, "lower_mark_eV": -5.0, "upper_mark_eV": -0.1}, "C 2p": {"electrons_per_atom": 2.7, "centre_eV": -5.32, "lower_mark_eV": -10.0, "upper_mark_eV": -1.5}, "O 2p": {"electrons_per_atom": 4.3, "centre_eV": -4.75, "lower_mark_eV": -8.7, "upper_mark_eV": -1.2}, "Cl 3p": {"electrons_per_atom": 5.5, "centre_eV": -2.31, "lower_mark_eV": -4.4, "upper_mark_eV": -0.3}}, "shares_within_0.3_eV_of_the_valence_band_top_percent": {"Pt 5d": 56, "Cl 3p": 42, "C 2p": 1, "the rest": 1}, "shares_within_0.3_eV_of_the_conduction_band_bottom_percent": {"C 2p": 77, "O 2p": 17, "Pt 5d": 1, "the rest": 4}, "shares_of_the_highest_filled_state_percent": {"Pt 5d": 55, "Cl 3p": 42, "C 2p": 1, "the rest": 1}, "shares_of_the_lowest_empty_state_percent": {"C 2p": 77, "O 2p": 16, "Pt 5d": 1, "H 1s": 1, "Cl 3p": 1, "the rest": 4}}, "ground_state": {"method": "r²SCAN+rVV10", "program": "our DFT code", "energy_above_hull_meV_per_atom": 239, "magnetic_order": "none"}, "notes_on_the_results": {"notes": ["What a shell has below the lowest energy that is counted, as in the 2s bands of N, O and F, is left out, so its count can be short. That limit may run through a band here, so the marks and centres of H 1s may depend on it."]}, "run_times": {"this_property": ["Our DFT code, r²SCAN+rVV10 single point with density of states (61 atoms, 36 k-points, 324-point k-mesh for the density of states): 2.1 min on 16 vCPUs (AMD EPYC)."]}}